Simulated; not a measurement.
{"formula": "Sr4Ti3IrO12", "space_group": "P4/m", "property": "refractive index and optical absorption", "method": {"name": "r²SCAN by independent particles, moved to HSE06's gap, without excitons, local fields, phonons or spin–orbit coupling", "program": "dft", "known_error": "In our test on PbTe, whose gap spin–orbit coupling nearly closes, this method falsely made it a solar cell of 28% efficiency."}, "notes": ["Spin–orbit coupling, which is left out, may change the gap and this spectrum.", "The onsets share the error of HSE06's gap. In our one test on a magnet of a 4d or 5d metal HSE06's gap was about 2 eV wider than the measured one, and in 44 magnetic insulators of 3d metals it missed by 0.7 eV on average.", "The remaining notes are on the crystal's structure and ground state.", "The ground state's band edges weren't searched for again with spin–orbit coupling, so its gap with that may be too wide. The ground state's two gaps alone don't show whether spin–orbit coupling has inverted the bands.", "With spin–orbit coupling a gap in r²SCAN is usually too narrow, unless the bands are inverted, so it needn't be nearer the real one than the gap without.", "The magnetic orders were compared without spin–orbit coupling, which is strong on Ir, and can change which is lowest.", "r²SCAN can choose the wrong magnetic order, or give one to a crystal that really has none."], "caution": "Some of these results are doubtful; see the notes after them.", "values": {"refractive_index_at_long_wavelengths": 2.47, "electronic_permittivity": 6.09, "refractive_index_at_589_nm": 3.5, "refractive_index_at_589_nm_by_polarisation": {"across c": 3.92, "along c": 2.46}, "birefringence_at_long_wavelengths": 0.205, "birefringence_at_589_nm": 1.46, "abbe_number": null, "onset_of_direct_absorption_at_1_per_μm_eV": 2.12, "onset_above_band_gap_eV": 0.57, "onset_of_direct_absorption_at_10_per_μm_eV": 2.16, "direct_absorption_at_589_nm_per_μm": 0.13, "efficiency_of_an_ideal_solar_cell_0.5_μm_thick_by_direct_absorption_percent": 13.7}, "structure": {"cell": {"a": 5.506, "c": 7.903}, "sites": [["Sr", "4i", 0, 0.5, 0.2444], ["Ti", "1a", 0, 0, 0], ["Ti", "1b", 0, 0, 0.5], ["Ti", "1c", 0.5, 0.5, 0], ["Ir", "1d", 0.5, 0.5, 0.5], ["O", "2g", 0, 0, 0.2496], ["O", "2h", 0.5, 0.5, 0.2441], ["O", "4j", 0.2306, 0.2676, 0], ["O", "4k", 0.2246, 0.7278, 0.5]], "relaxed_in": "r²SCAN", "starting_structure": "a calculated one from the Open Quantum Materials Database"}, "ground_state": {"method": "r²SCAN", "program": "dft", "energy_above_hull_meV_per_atom": 0, "magnetic_order": "antiferromagnetic"}, "notes_on_the_results": {"notes": ["Spin–orbit coupling takes much of r²SCAN's gap, so this spectrum, which lacks it, may be far from the real one.", "Every transition is moved up by 1.26 eV, which makes the least direct gap 1.56 eV, as in HSE06. That is also its band gap, to within 0.02 eV.", "The transition across r²SCAN's least direct gap is forbidden or nearly so: its Kane energy 2|p|²/m is under 0.01 eV. No transition at that point up to 3.0 eV higher has a mean Kane energy of 1 eV.", "Direct absorption that is under 1 per μm, but can still matter in a thick piece, begins at the least direct gap of 1.56 eV.", "Some polarisation reaches 1 per μm at 2.12 eV, but from 3.03 to 3.40 eV none does, and only at 3.52 eV do they all. By axis, it is first reached at 2.12 eV across c and 3.52 eV along c. In between, the strongest absorption falls back to 0.41 per μm, at 3.20 eV.", "Up to 9 eV, the mean ε₂, smoothed, has peaks of 7.7 at 2.3 eV, 8.6 at 3.8 eV and 8.1 at 6.1 eV.", "Light of 589 nm lies above the direct gap, so the index there is the real part of a complex one, which we haven't tested and which can change fast with the wavelength. The mean index doesn't rise from 656 nm to 486, where it is 2.86 and 1.88, so it has no Abbe number.", "Sunlight (AM1.5G) offers 27.3 mA/cm² above the band gap of 1.55 eV, of which a film 500 nm thick on a mirror, with no reflection at its front, absorbs 12.1. With only the radiative loss of a perfect absorber with that gap, a film's efficiency would be 13.7%. That is as uncertain as the absorption near the edge.", "The shift exceeds the gap that it corrects, so the strength of the absorption near the edge is uncertain. Where that absorption is strong, the index is uncertain too, even at long wavelengths. In a magnet one shift for all transitions is crude, and those within an ion's own shell, which colour many such crystals, are missing. If p, d or f levels of Ir form a band edge, spin–orbit coupling mixes them, which can brighten a weak or forbidden transition, though not one that parity forbids, and can shrink the spread between polarisations.", "A weaker band lies below the main absorption, and the onset at 1 per μm may be either's.", "HSE06 can hold up moments and open a false gap in a compound of a 4d or 5d metal that is really a metal, as many ruthenates and molybdates are.", "The remaining notes are on the crystal's structure and ground state.", "The crystal's relaxation began in space group P-1 with 20 atoms in the primitive cell, and ended within 0.03 Å of the higher symmetry of space group P4/m.", "Without a U, the gap in r²SCAN of a compound with moments on an open d shell can be several times too narrow.", "Spin–orbit coupling takes the ground state's largest spin moment from 0.37 to 0.09 μB."]}, "run_times": {"this_property": ["HSE06 single point with band energies (40 atoms, 16 k-points, bands at 4 k-points, spin-polarised): 2.1 min on 32 vCPUs (AMD EPYC).", "r²SCAN single point with independent-particle optics, 2 runs (40 atoms, 200 k-points, spin-polarised): 5.0 min (1 k-point for the optics, 125 empty bands) and 3.0 h (188 empty bands) on 16 vCPUs (AMD EPYC).", "Together these used 51 vCPU-hours."]}}